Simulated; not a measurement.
{"formula": "Zr5NbRu6", "space_group": "Immm", "property": "Mössbauer parameters", "of": {"nucleus": "99Ru"}, "method": {"name": "r²SCAN", "program": "dft", "known_error": "In our tests its isomer shifts missed 11 measured ones by 0.06 mm/s on average, of a range of 1.9."}, "notes": ["The parameters are for atoms at rest. Velocities are for the γ ray of 89.4 keV. The coupling is eQVzz, for the excited level's tabulated quadrupole moment Q of +231 mb (Stone, IAEA, INDC(NDS)-0833, 2021). A site's number counts its element's sites in the structure's order.", "The isomer shift is against Ru metal, from the density at the nucleus by a straight line that is fitted to the measured shifts of 11 sites. Four of those are complex ions, which we calculated in salts of our own choice. We haven't compared this nucleus's calculated couplings with measured ones."], "values": {"sites": {"Ru1": {"isomer_shift_mm_per_s": -0.04, "quadrupole_coupling_mm_per_s": -0.1, "Vzz_1e21_V_per_m2": -1.29, "asymmetry": 0.07, "Vzz_axis": "along a"}, "Ru2": {"isomer_shift_mm_per_s": -0.04, "quadrupole_coupling_mm_per_s": -0.08, "Vzz_1e21_V_per_m2": -1.05, "asymmetry": 0.28, "Vzz_axis": "at 16° to its shortest bond (to Nb)"}}, "mean_isomer_shift_mm_per_s": -0.04}, "structure": {"cell": {"a": 4.584, "b": 6.481, "c": 13.75}, "sites": [["Zr", "2a", 0, 0, 0], ["Zr", "4i", 0, 0, 0.335], ["Zr", "4j", 0.5, 0, 0.1671], ["Nb", "2d", 0.5, 0, 0.5], ["Ru", "4h", 0, 0.2457, 0.5], ["Ru", "8l", 0, 0.2524, 0.1645]], "relaxed_in": "r²SCAN", "starting_structure": "a calculated one from the Alexandria database"}, "ground_state": {"method": "r²SCAN", "program": "dft", "energy_above_hull_meV_per_atom": 17, "magnetic_order": "none"}, "notes_on_the_results": {"notes": ["By Löwdin's projections, Ru1's d orbitals hold 7.39 electrons, and dxy + dx²−y² − (dxz + dyz)/2 − dz² is +0.03, with z along the axis of Vzz; Ru2's d orbitals hold 7.41 electrons, and dxy + dx²−y² − (dxz + dyz)/2 − dz² is +0.03, with z along the axis of Vzz. These counts move charge from anions to cations, so they compare only between sites with like neighbours, and to about 0.03 electron. A positive imbalance makes Vzz more positive, but uneven p orbitals, which aren't counted, often outweigh it."]}, "run_times": {"this_property": ["r²SCAN single point with electric field gradients, 2 runs (12 atoms): 11 s (480 k-points) and 19 s (960 k-points) on 16 vCPUs (AMD EPYC).", "r²SCAN single point (12 atoms, 480 k-points): 16 s on 16 vCPUs (AMD EPYC).", "Together these used 12 vCPU-minutes."]}}